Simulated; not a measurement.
{"formula": "SrBi2Ta2O9", "space_group": "I4/mmm", "property": "core-level shift in X-ray photoemission", "of": {"line": "Ta 4f", "reference": "tantalum, in space group 229"}, "method": {"name": "r²SCAN without spin–orbit coupling, with a core electron taken out of one atom in a supercell of 126 atoms, and the valence electrons relaxed (ΔSCF). Our own script subtracts the reference crystal's result", "program": "VASP 6.6.1, with our DFT code and pydefect 0.10.1 for a charged supercell's images", "known_error": "In our tests on 16 lines of oxides with a gap, 11 shifts were 0.4 to 1.5 eV above the measured ones, by 1.1 on average, and the others, which were Ti's and those of the narrow-gap Bi₂O₂Se, were up to 0.8 below them."}, "notes": ["The hole leaves the supercell charged. The screening part includes a correction of +0.32 eV for its periodic images, with the electrons' permittivity of 5.2 to 5.6 that our DFT code gives in r²SCAN.", "Counted from the valence band's top, as the known error's measurements of such crystals are too, a shift tells as much of that top as of the atom's charge. Counted from the Fermi level, as most spectra are, the line would lie higher by up to that top's real distance from the conduction band. The top is r²SCAN's, whose error differs between kinds of state, so a small shift between two crystals with unlike tops may be the functional's.", "A positive shift is a higher binding energy than the reference's. The initial-state part is from the level's depth in the ground state, and the screening part is positive where the hole is screened less well than in the reference. Satellites, vibrations and surfaces are left out.", "The level's depth is from the crystal's own cell, and the screening part from two runs of the supercell with the same settings, with the hole and without. There the hole's atom is a species of its own, and the others may have softer PAW files.", "The reference was calculated at its measured structure.", "The remaining notes are on the crystal's structure and ground state.", "A real form can lie above another if it is made at high pressure or temperature. DFT can also misrank two forms, as r²SCAN puts rutile above anatase, and hcp Co above bcc.", "With spin–orbit coupling a gap in r²SCAN is usually too narrow, so it needn't be nearer the real one than the gap without."], "structure": {"cell": {"a": 3.905, "c": 24.673}, "sites": [["Sr", "2a", 0, 0, 0], ["Bi", "4e", 0, 0, 0.2005], ["Ta", "4e", 0, 0, 0.4138], ["O", "2b", 0, 0, 0.5], ["O", "4d", 0, 0.5, 0.25], ["O", "4e", 0, 0, 0.3377], ["O", "8g", 0, 0.5, 0.0774]], "relaxed_in": "r²SCAN", "starting_structure": "a calculated one from the Materials Project"}, "values": {"binding_energy_from_the_valence_band_top_eV": 23.45, "binding_energy_shift_eV": 1.85, "initial_state_part_eV": 0.05, "screening_part_eV": 1.8, "counted_from": "the valence band's top", "reference_counted_from": "the Fermi level"}, "ground_state": {"method": "r²SCAN", "program": "our DFT code", "energy_above_hull_meV_per_atom": 21, "magnetic_order": "none"}, "notes_on_the_results": {"notes": ["The remaining notes are on the crystal's structure and ground state.", "The crystal lies 21 meV per atom above another structure of this formula, a measured one (COD 1525918) in space group Cmc2_1.", "Without spin–orbit coupling, a wide gap in r²SCAN of an oxide of Bi is typically within about 10% of the measured edge of absorption."]}, "run_times": {"this_property": ["Our DFT code, r²SCAN DFPT permittivity and Born charges with their ground state (14 atoms, 128 k-points, further k-points of its own for the field's response): 11 s on 16 vCPUs (AMD EPYC).", "pydefect, image-charge correction: 2 s on 4 vCPUs (AMD EPYC).", "Its runs, timed or not, include those on its reference."]}}